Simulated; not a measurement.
{"material": "amorphous Y₀.₇Zr₀.₃O₁.₄₁N₀.₁₆ on Si", "family": "amorphous insulators on silicon, germanium and other cubic channels", "design": {"channel": "Si", "host": "Y", "guest": "Zr", "share": 0.3, "nitrogen": 0.1}, "what": "one periodic stack of amorphous Y₀.₇Zr₀.₃O₁.₄₁N₀.₁₆ and Si(001), with two interfaces", "formula": "Y30Zr13N8O75Si88", "method": "A stack is periodic, with two abrupt interfaces on Si(001), and has no native oxide, interlayer, hydrogen or fixed charge. The insulator has just enough extra anions to take the electrons of the faces' cut bonds. The insulator was melted and quenched between the faces by the learned potential PET-MAD, with every mass set to 25 u, under restraints that keep the channel whole, its back bonds free of anions, the anions apart and the film unpolarised. Then r²SCAN relaxed it for up to about eight steps at one k-point, with the channel's inner planes held, and lined up the two sides by the potentials at their atoms. The insulator's edges are medians over 6 cells of the glass alone, which PET-MAD quenched and r²SCAN relaxed. They are from PBE0 with 1/ε∞ of exact exchange, in one snapshot of PET-MAD's zero-point and 300 K vibrations. The channel's edges are HSE06's at r²SCAN's lattice, with the valence edge raised as spin–orbit coupling raises r²SCAN's. The code is our DFT code, but for the channel's lattice and spin–orbit shift and the glass's ε∞, which are VASP's.", "check_against_measurements": {"summary": "This method failed its check, against internal photoemission from one group on 12 channels and photoemission from seven groups on silicon. Between channels, a change in the insulator's conduction edge over the channel's valence edge was 0.68 eV off (root mean square), where 0.5 was allowed and predicting no change gives 0.70. A change of insulator was 0.69 eV off for electrons, against 0.64, and 0.87 for holes, against 0.92. Without silica, both were about twice as far off as predicting no change. Against internal photoemission, the conduction edges of insulators other than silica lay 0.5 eV too low on silicon, on average, and 0.5 eV too high on germanium. Barriers for holes were 0.7 eV too high on average, and Al₂O₃'s and HfO₂'s on silicon 0.9 to 2.3 eV too high. Nine of the alloy channels weren't compared, SiGe among them. The channel's gap, which the barrier for electrons subtracts, is unchecked, as are the density, the permittivity and the bonds.", "properties": {}}, "caveats": ["The potential feels no long-range field, and it sets where the ions near the interface end up, and so the interface's dipole. Melting eight pairs again in r²SCAN moved their mean barriers by up to 0.7 eV, and the standard errors leave that out.", "A stack has a gap if r²SCAN gives it over 0.3 eV at its one k-point. The others are averaged in, and the mean is unsound if they are the majority.", "By our own rule, a cell is partly crystallised if its cations' strongest Bragg peak is over half a perfect crystal's. Glassy ones have 0.15 to 0.4 of it, and some lie between.", "The hybrid's gaps of these glasses can miss those of real films by about 2 eV either way. Silica's is 9.9 eV against a measured 8.9 (Afanas'ev and Stesmans, 2000)."], "against_photoemission": "This very pair wasn't compared. In the check's Y₂O₃ on Si, the insulator's conduction edge over the channel's valence edge is 0.13 eV below the median of 2 series of measurements (whose values span 0.4 eV), and the barrier for holes is 0.14 eV below the median of 2 series of measurements (whose values span 0.8 eV). Nitrogen moves the valence edge, and this design may miss by another amount.", "this_stack": {"electron_barrier_ev": 1.385, "hole_barrier_ev": 2.338, "r2scan_gap_at_one_k_point_ev": 1.113}, "mean_of_all_stacks": {"electron_barrier_ev": 1.477, "hole_barrier_ev": 2.247, "percent_with_a_gap": 100.0}, "partly_crystallised": false, "strongest_bragg_peak_of_the_cations": 0.435, "mean_atom_of_the_channel_faces": {"bonds_to_insulator_anions": 2.0, "bonds_to_insulator_cations": 0.0, "bonds_along_the_face": 0.0, "share_with_under_four_bonds": 0.0}, "largest_force_left_ev_angstrom": 0.077, "quench_ps": 13.8, "structure_from_learned_potential": {"lattice_angstrom": [[10.88, 0.0, 0.0], [0.0, 10.88, 0.0], [0.0, 0.0, 30.718]], "sites_fractional": [["Si", 0.9874, 0.9806, 0.4517], ["Si", 0.2619, 0.2788, 0.4395], ["Si", 0.0068, 0.5197, 0.4436], ["Si", 0.2302, 0.7257, 0.4432], ["Si", 0.5189, 0.0225, 0.4418], ["Si", 0.7152, 0.2382, 0.4416], ["Si", 0.4795, 0.4707, 0.4454], ["Si", 0.7715, 0.7678, 0.4466], ["Si", 0.117, 0.3812, 0.3976], ["Si", 0.3724, 0.1294, 0.3985], ["Si", 0.1227, 0.876, 0.4019], ["Si", 0.3786, 0.6214, 0.4013], ["Si", 0.6133, 0.3733, 0.3954], ["Si", 0.8764, 0.1264, 0.4054], ["Si", 0.6289, 0.8765, 0.4007], ["Si", 0.8697, 0.6278, 0.3992], ["Si", 0.9962, 0.2474, 0.3562], ["Si", 0.2489, 0.9986, 0.3559], ["Si", 0.9999, 0.7515, 0.355], ["Si", 0.2501, 0.5029, 0.3546], ["Si", 0.4957, 0.2464, 0.3519], ["Si", 0.7553, 0.002, 0.3564], ["Si", 0.5009, 0.7502, 0.3565], ["Si", 0.7475, 0.499, 0.3548], ["Si", 0.125, 0.125, 0.3099], ["Si", 0.375, 0.375, 0.3099], ["Si", 0.125, 0.625, 0.3099], ["Si", 0.375, 0.875, 0.3099], ["Si", 0.625, 0.125, 0.3099], ["Si", 0.875, 0.375, 0.3099], ["Si", 0.625, 0.625, 0.3099], ["Si", 0.875, 0.875, 0.3099], ["Si", 0.0, 0.0, 0.2656], ["Si", 0.25, 0.25, 0.2656], ["Si", 0.0, 0.5, 0.2656], ["Si", 0.25, 0.75, 0.2656], ["Si", 0.5, 0.0, 0.2656], ["Si", 0.75, 0.25, 0.2656], ["Si", 0.5, 0.5, 0.2656], ["Si", 0.75, 0.75, 0.2656], ["Si", 0.125, 0.375, 0.2214], ["Si", 0.375, 0.125, 0.2214], ["Si", 0.125, 0.875, 0.2214], ["Si", 0.375, 0.625, 0.2214], ["Si", 0.625, 0.375, 0.2214], ["Si", 0.875, 0.125, 0.2214], ["Si", 0.625, 0.875, 0.2214], ["Si", 0.875, 0.625, 0.2214], ["Si", 0.0, 0.25, 0.1771], ["Si", 0.25, 0.0, 0.1771], ["Si", 0.0, 0.75, 0.1771], ["Si", 0.25, 0.5, 0.1771], ["Si", 0.5, 0.25, 0.1771], ["Si", 0.75, 0.0, 0.1771], ["Si", 0.5, 0.75, 0.1771], ["Si", 0.75, 0.5, 0.1771], ["Si", 0.125, 0.125, 0.1328], ["Si", 0.375, 0.375, 0.1328], ["Si", 0.125, 0.625, 0.1328], ["Si", 0.375, 0.875, 0.1328], ["Si", 0.625, 0.125, 0.1328], ["Si", 0.875, 0.375, 0.1328], ["Si", 0.625, 0.625, 0.1328], ["Si", 0.875, 0.875, 0.1328], ["Si", 0.0003, 0.9996, 0.0883], ["Si", 0.2488, 0.2518, 0.0876], ["Si", 0.9994, 0.5023, 0.0882], ["Si", 0.2464, 0.7534, 0.0882], ["Si", 0.5063, 0.9936, 0.0882], ["Si", 0.7411, 0.2583, 0.0905], ["Si", 0.4969, 0.503, 0.0866], ["Si", 0.7495, 0.7492, 0.0853], ["Si", 0.126, 0.3833, 0.0423], ["Si", 0.3777, 0.1195, 0.047], ["Si", 0.1232, 0.877, 0.0419], ["Si", 0.3662, 0.6267, 0.0428], ["Si", 0.6246, 0.3816, 0.0417], ["Si", 0.864, 0.1275, 0.0506], ["Si", 0.6273, 0.8736, 0.0377], ["Si", 0.8763, 0.6213, 0.0413], ["Si", 0.9706, 0.2649, 0.0085], ["Si", 0.2745, 0.9822, 1.0], ["Si", 0.016, 0.7335, 0.9978], ["Si", 0.2226, 0.5363, 0.9932], ["Si", 0.5169, 0.2286, 0.004], ["Si", 0.7357, 0.0342, 0.9985], ["Si", 0.4717, 0.7649, 0.9975], ["Si", 0.774, 0.4765, 0.9945], ["Y", 0.7392, 0.5016, 0.5142], ["O", 0.0533, 0.7465, 0.5446], ["O", 0.5194, 0.687, 0.8476], ["O", 0.694, 0.2032, 0.6227], ["Zr", 0.1892, 0.9072, 0.535], ["O", 0.8694, 0.3469, 0.8589], ["O", 0.0466, 0.3088, 0.7886], ["O", 0.3037, 0.2143, 0.887], ["O", 0.5147, 0.3926, 0.8751], ["O", 0.6712, 0.3929, 0.7662], ["Zr", 0.1272, 0.3636, 0.8451], ["Y", 0.8735, 0.8574, 0.5396], ["N", 0.8906, 0.0343, 0.8576], ["N", 0.1191, 0.6371, 0.9731], ["Y", 0.1121, 0.7232, 0.9018], ["O", 0.9527, 0.7981, 0.9554], ["Y", 0.2861, 0.0176, 0.6206], ["O", 0.1269, 0.6135, 0.4543], ["Y", 0.1529, 0.5792, 0.5289], ["O", 0.2371, 0.0575, 0.9562], ["O", 0.6198, 0.1277, 0.4625], ["O", 0.8811, 0.8187, 0.7841], ["O", 0.3, 0.6916, 0.8844], ["Y", 0.3805, 0.0678, 0.791], ["O", 0.1839, 0.0803, 0.8251], ["Y", 0.6915, 0.1716, 0.5418], ["N", 0.2342, 0.0798, 0.6941], ["O", 0.9916, 0.5031, 0.6293], ["O", 0.071, 0.2453, 0.6135], ["O", 0.3609, 0.9187, 0.8451], ["Y", 0.4053, 0.7133, 0.6193], ["O", 0.1913, 0.2162, 0.4805], ["Y", 0.0674, 0.2063, 0.7225], ["O", 0.1861, 0.6288, 0.7725], ["Zr", 0.706, 0.0715, 0.831], ["Y", 0.1843, 0.4057, 0.6242], ["O", 0.7446, 0.3117, 0.4869], ["O", 0.5405, 0.5337, 0.646], ["O", 0.4416, 0.5252, 0.7558], ["Y", 0.4889, 0.3709, 0.8045], ["O", 0.8771, 0.2162, 0.5572], ["O", 0.2607, 0.7584, 0.4946], ["O", 0.7251, 0.4537, 0.587], ["Y", 0.5008, 0.8468, 0.8946], ["O", 0.9334, 0.5044, 0.7563], ["O", 0.0576, 0.5356, 0.8599], ["Y", 0.8358, 0.8084, 0.7151], ["O", 0.1252, 0.8095, 0.8213], ["O", 0.8108, 0.0175, 0.9527], ["O", 0.2896, 0.4252, 0.8251], ["Y", 0.2191, 0.2653, 0.9508], ["O", 0.5682, 0.3125, 0.6887], ["Y", 0.0009, 0.6584, 0.8001], ["O", 0.4463, 0.2718, 0.9596], ["O", 0.195, 0.3858, 0.5508], ["Y", 0.641, 0.9864, 0.6289], ["O", 0.2514, 0.0955, 0.5536], ["Zr", 0.1903, 0.9037, 0.7146], ["Zr", 0.4015, 0.1954, 0.6941], ["Y", 0.8818, 0.3095, 0.6204], ["O", 0.7284, 0.9802, 0.6967], ["O", 0.5659, 0.5243, 0.4838], ["O", 0.8734, 0.8766, 0.4595], ["O", 0.3711, 0.8735, 0.983], ["Zr", 0.9751, 0.5486, 0.6936], ["O", 0.9102, 0.7311, 0.8733], ["Y", 0.2545, 0.4593, 0.7519], ["O", 0.2598, 0.8313, 0.6591], ["O", 0.5271, 0.2828, 0.5606], ["O", 0.0953, 0.9298, 0.8934], ["O", 0.6253, 0.1335, 0.9868], ["Y", 0.8926, 0.1958, 0.9091], ["O", 0.5141, 0.0938, 0.7346], ["Y", 0.6078, 0.5334, 0.7173], ["O", 0.2882, 0.4687, 0.951], ["Zr", 0.84, 0.3809, 0.7947], ["O", 0.4613, 0.9492, 0.4826], ["O", 0.6944, 0.8797, 0.8782], ["O", 0.8897, 0.2571, 0.6945], ["Zr", 0.035, 0.9676, 0.8164], ["O", 0.5075, 0.7053, 0.9499], ["O", 0.5182, 0.1725, 0.8283], ["Y", 0.7097, 0.1834, 0.7167], ["O", 0.7919, 0.6034, 0.6851], ["Y", 0.3224, 0.7319, 0.8121], ["O", 0.4495, 0.0343, 0.9093], ["O", 0.4689, 0.0654, 0.6494], ["Y", 0.433, 0.5536, 0.905], ["N", 0.3718, 0.37, 0.4642], ["O", 0.0269, 0.1847, 0.9693], ["O", 0.751, 0.7169, 0.4973], ["Y", 0.068, 0.193, 0.5406], ["O", 0.5628, 0.6931, 0.5695], ["N", 0.0257, 0.7303, 0.6957], ["Zr", 0.5603, 0.3527, 0.622], ["O", 0.3707, 0.3109, 0.6371], ["O", 0.1324, 0.4063, 0.6975], ["Y", 0.5446, 0.8909, 0.7241], ["Y", 0.3473, 0.2702, 0.5295], ["O", 0.6511, 0.7275, 0.7455], ["O", 0.6152, 0.9398, 0.7962], ["Y", 0.8589, 0.5322, 0.8885], ["Zr", 0.8672, 0.8942, 0.904], ["O", 0.781, 0.184, 0.7856], ["O", 0.7405, 0.5274, 0.9467], ["N", 0.3767, 0.8744, 0.5731], ["N", 0.0344, 0.9961, 0.5047], ["O", 0.6886, 0.1697, 0.889], ["Zr", 0.5067, 0.2096, 0.8975], ["O", 0.3451, 0.2633, 0.7553], ["O", 0.0476, 0.0023, 0.7493], ["O", 0.9582, 0.4988, 0.4939], ["O", 0.1123, 0.9287, 0.594], ["O", 0.8557, 0.7806, 0.6057], ["Y", 0.069, 0.7455, 0.6203], ["Y", 0.6972, 0.7478, 0.8159], ["Zr", 0.2581, 0.0291, 0.8866], ["O", 0.0776, 0.2909, 0.9007], ["O", 0.2273, 0.6111, 0.5991], ["O", 0.7941, 0.5579, 0.8232], ["N", 0.6726, 0.9639, 0.5556], ["Zr", 0.5275, 0.8514, 0.536], ["Y", 0.7061, 0.6459, 0.6186], ["O", 0.3434, 0.8789, 0.7534], ["O", 0.8704, 0.3586, 0.9826], ["O", 0.5723, 0.8026, 0.6562]]}, "structure_after_r2scan": {"lattice_angstrom": [[10.88, 0.0, 0.0], [0.0, 10.88, 0.0], [0.0, 0.0, 30.718]], "sites_fractional": [["Si", 0.9886, 0.978, 0.4513], ["Si", 0.2628, 0.2785, 0.4386], ["Si", 0.0098, 0.5181, 0.4425], ["Si", 0.2312, 0.7246, 0.4425], ["Si", 0.5192, 0.0213, 0.441], ["Si", 0.7171, 0.2356, 0.4405], ["Si", 0.4817, 0.4685, 0.4445], ["Si", 0.7732, 0.7664, 0.4462], ["Si", 0.1183, 0.3799, 0.3967], ["Si", 0.3725, 0.1284, 0.3985], ["Si", 0.1236, 0.8751, 0.4017], ["Si", 0.3805, 0.6211, 0.4013], ["Si", 0.6146, 0.371, 0.3949], ["Si", 0.8786, 0.125, 0.4052], ["Si", 0.6286, 0.8745, 0.4008], ["Si", 0.8704, 0.6263, 0.399], ["Si", 0.9965, 0.247, 0.3554], ["Si", 0.2493, 0.9984, 0.3554], ["Si", 0.0002, 0.7508, 0.3548], ["Si", 0.2508, 0.5035, 0.3543], ["Si", 0.4954, 0.2453, 0.3516], ["Si", 0.7553, 0.0011, 0.3563], ["Si", 0.5009, 0.7498, 0.3559], ["Si", 0.7475, 0.498, 0.3544], ["Si", 0.125, 0.125, 0.3099], ["Si", 0.375, 0.375, 0.3099], ["Si", 0.125, 0.625, 0.3099], ["Si", 0.375, 0.875, 0.3099], ["Si", 0.625, 0.125, 0.3099], ["Si", 0.875, 0.375, 0.3099], ["Si", 0.625, 0.625, 0.3099], ["Si", 0.875, 0.875, 0.3099], ["Si", 0.0, 0.0, 0.2656], ["Si", 0.25, 0.25, 0.2656], ["Si", 0.0, 0.5, 0.2656], ["Si", 0.25, 0.75, 0.2656], ["Si", 0.5, 0.0, 0.2656], ["Si", 0.75, 0.25, 0.2656], ["Si", 0.5, 0.5, 0.2656], ["Si", 0.75, 0.75, 0.2656], ["Si", 0.125, 0.375, 0.2214], ["Si", 0.375, 0.125, 0.2214], ["Si", 0.125, 0.875, 0.2214], ["Si", 0.375, 0.625, 0.2214], ["Si", 0.625, 0.375, 0.2214], ["Si", 0.875, 0.125, 0.2214], ["Si", 0.625, 0.875, 0.2214], ["Si", 0.875, 0.625, 0.2214], ["Si", 0.0, 0.25, 0.1771], ["Si", 0.25, 0.0, 0.1771], ["Si", 0.0, 0.75, 0.1771], ["Si", 0.25, 0.5, 0.1771], ["Si", 0.5, 0.25, 0.1771], ["Si", 0.75, 0.0, 0.1771], ["Si", 0.5, 0.75, 0.1771], ["Si", 0.75, 0.5, 0.1771], ["Si", 0.125, 0.125, 0.1328], ["Si", 0.375, 0.375, 0.1328], ["Si", 0.125, 0.625, 0.1328], ["Si", 0.375, 0.875, 0.1328], ["Si", 0.625, 0.125, 0.1328], ["Si", 0.875, 0.375, 0.1328], ["Si", 0.625, 0.625, 0.1328], ["Si", 0.875, 0.875, 0.1328], ["Si", 0.001, 0.9992, 0.0884], ["Si", 0.2496, 0.2515, 0.0877], ["Si", 0.999, 0.5028, 0.0884], ["Si", 0.2471, 0.753, 0.088], ["Si", 0.5069, 0.9935, 0.0884], ["Si", 0.7435, 0.2562, 0.0903], ["Si", 0.4983, 0.5019, 0.087], ["Si", 0.7503, 0.749, 0.0854], ["Si", 0.128, 0.3847, 0.0431], ["Si", 0.3789, 0.1197, 0.047], ["Si", 0.1231, 0.8768, 0.0415], ["Si", 0.3686, 0.6251, 0.043], ["Si", 0.6265, 0.3806, 0.0422], ["Si", 0.8679, 0.1277, 0.0497], ["Si", 0.6292, 0.8747, 0.0378], ["Si", 0.8763, 0.6218, 0.0409], ["Si", 0.9741, 0.2691, 0.0084], ["Si", 0.2767, 0.9809, 0.0006], ["Si", 0.019, 0.7307, 0.9977], ["Si", 0.2255, 0.5334, 0.994], ["Si", 0.5215, 0.2267, 0.0046], ["Si", 0.7397, 0.0341, 0.998], ["Si", 0.4729, 0.7649, 0.9982], ["Si", 0.7738, 0.4762, 0.9946], ["Y", 0.742, 0.4977, 0.5131], ["O", 0.054, 0.7424, 0.5448], ["O", 0.525, 0.6822, 0.8493], ["O", 0.6926, 0.1979, 0.6192], ["Zr", 0.1902, 0.9042, 0.535], ["O", 0.8862, 0.3479, 0.8585], ["O", 0.047, 0.3032, 0.786], ["O", 0.3226, 0.2049, 0.8885], ["O", 0.5182, 0.389, 0.8758], ["O", 0.6718, 0.3829, 0.7651], ["Zr", 0.1177, 0.3638, 0.8435], ["Y", 0.8733, 0.8541, 0.5392], ["N", 0.9002, 0.033, 0.8569], ["N", 0.1235, 0.6349, 0.9736], ["Y", 0.1155, 0.7147, 0.9018], ["O", 0.9553, 0.7918, 0.9545], ["Y", 0.2873, 0.0178, 0.62], ["O", 0.1295, 0.6114, 0.4535], ["Y", 0.1526, 0.5762, 0.5285], ["O", 0.2407, 0.0551, 0.9563], ["O", 0.6212, 0.1258, 0.4611], ["O", 0.8752, 0.8068, 0.7813], ["O", 0.2986, 0.6723, 0.8825], ["Y", 0.3979, 0.057, 0.7931], ["O", 0.2001, 0.074, 0.8252], ["Y", 0.6923, 0.1698, 0.5412], ["N", 0.2366, 0.0785, 0.6932], ["O", 0.9928, 0.4955, 0.6283], ["O", 0.0724, 0.2402, 0.6132], ["O", 0.3677, 0.9087, 0.8475], ["Y", 0.4049, 0.7114, 0.6182], ["O", 0.1912, 0.2164, 0.4796], ["Y", 0.0666, 0.2022, 0.721], ["O", 0.1891, 0.6187, 0.7747], ["Zr", 0.7114, 0.0656, 0.8321], ["Y", 0.1857, 0.4003, 0.6238], ["O", 0.7471, 0.3089, 0.4858], ["O", 0.5375, 0.5288, 0.6453], ["O", 0.4428, 0.5208, 0.7577], ["Y", 0.4889, 0.3648, 0.8057], ["O", 0.8784, 0.2123, 0.5564], ["O", 0.2622, 0.7564, 0.4941], ["O", 0.7248, 0.4502, 0.5864], ["Y", 0.5138, 0.8439, 0.8949], ["O", 0.9338, 0.5005, 0.7564], ["O", 0.0558, 0.5356, 0.8614], ["Y", 0.8325, 0.7978, 0.7129], ["O", 0.1294, 0.8077, 0.8194], ["O", 0.8151, 0.0123, 0.9523], ["O", 0.2848, 0.4092, 0.8241], ["Y", 0.2274, 0.2631, 0.9492], ["O", 0.5728, 0.3065, 0.6871], ["Y", 0.0027, 0.658, 0.7996], ["O", 0.4528, 0.2732, 0.9602], ["O", 0.1975, 0.383, 0.5508], ["Y", 0.6468, 0.9822, 0.628], ["O", 0.2519, 0.0938, 0.5529], ["Zr", 0.1966, 0.9044, 0.7151], ["Zr", 0.4056, 0.1895, 0.6942], ["Y", 0.8824, 0.305, 0.6195], ["O", 0.7309, 0.9755, 0.696], ["O", 0.5697, 0.5218, 0.4827], ["O", 0.8723, 0.8773, 0.4594], ["O", 0.3709, 0.871, 0.9834], ["Zr", 0.9745, 0.5408, 0.6928], ["O", 0.9124, 0.7283, 0.8718], ["Y", 0.2557, 0.4504, 0.7525], ["O", 0.261, 0.8281, 0.6593], ["O", 0.5265, 0.2812, 0.5592], ["O", 0.102, 0.924, 0.8927], ["O", 0.6305, 0.1345, 0.9853], ["Y", 0.9026, 0.1924, 0.9081], ["O", 0.5204, 0.09, 0.7347], ["Y", 0.6064, 0.5257, 0.717], ["O", 0.2902, 0.4647, 0.9518], ["Zr", 0.8407, 0.3773, 0.7941], ["O", 0.4614, 0.9509, 0.4825], ["O", 0.7039, 0.8816, 0.8755], ["O", 0.8881, 0.2527, 0.6929], ["Zr", 0.049, 0.9707, 0.817], ["O", 0.5103, 0.7059, 0.9505], ["O", 0.5289, 0.1691, 0.8293], ["Y", 0.7106, 0.1787, 0.7189], ["O", 0.7896, 0.5929, 0.684], ["Y", 0.3266, 0.7239, 0.8128], ["O", 0.4625, 0.0287, 0.9108], ["O", 0.4727, 0.0509, 0.6516], ["Y", 0.4389, 0.5497, 0.9068], ["N", 0.372, 0.3698, 0.4632], ["O", 0.0332, 0.1945, 0.9683], ["O", 0.7553, 0.7133, 0.4967], ["Y", 0.0694, 0.1908, 0.5395], ["O", 0.561, 0.6911, 0.5685], ["N", 0.0242, 0.72, 0.695], ["Zr", 0.5609, 0.3481, 0.6207], ["O", 0.3721, 0.2998, 0.6364], ["O", 0.134, 0.4013, 0.6971], ["Y", 0.5454, 0.8882, 0.7213], ["Y", 0.3475, 0.2672, 0.5283], ["O", 0.6469, 0.7225, 0.744], ["O", 0.6086, 0.938, 0.7964], ["Y", 0.8544, 0.5329, 0.8878], ["Zr", 0.8774, 0.8917, 0.9032], ["O", 0.7862, 0.1784, 0.7864], ["O", 0.7369, 0.5244, 0.9465], ["N", 0.3767, 0.8735, 0.5724], ["N", 0.0364, 0.9929, 0.5043], ["O", 0.7, 0.1697, 0.8884], ["Zr", 0.5166, 0.2062, 0.8995], ["O", 0.3559, 0.2587, 0.7547], ["O", 0.0539, 0.0004, 0.7498], ["O", 0.9631, 0.494, 0.4929], ["O", 0.115, 0.9249, 0.5941], ["O", 0.8557, 0.7778, 0.606], ["Y", 0.0706, 0.7413, 0.6204], ["Y", 0.6971, 0.7446, 0.8138], ["Zr", 0.2683, 0.025, 0.8878], ["O", 0.0944, 0.2621, 0.8947], ["O", 0.2279, 0.6078, 0.5989], ["O", 0.7893, 0.5514, 0.8227], ["N", 0.675, 0.9596, 0.5545], ["Zr", 0.5277, 0.8502, 0.5352], ["Y", 0.7033, 0.6427, 0.6181], ["O", 0.3484, 0.8762, 0.7532], ["O", 0.8734, 0.3618, 0.9826], ["O", 0.577, 0.7962, 0.6545]]}, "definitions": "The barrier for holes is the channel's valence edge less the insulator's, and that for electrons is the insulator's conduction edge less the channel's. By our own rule, the glass's valence edge passes over one filled level for every 20 anions, which in oxides usually puts it 0.2 to 0.7 eV under the highest, and with nitrogen can put it further. Its conduction edge passes over up to as many empty levels that are spread over fewer than ten atoms.", "run_times": ["r²SCAN and HSE06 on the channel's crystal in our DFT code (8 atoms): 26 s on 16 vCPUs (Intel Xeon).", "melt, quench and vibrations of the glass with PET-MAD, 6 runs (103 atoms): 880 to 2,681 s each on 4 vCPUs (AMD EPYC, Intel Xeon).", "r²SCAN relaxation of the glass in our DFT code, 6 runs (103 atoms): 172 to 468 s each on 16 vCPUs (AMD EPYC, Intel Xeon).", "levels of the glass in our DFT code, once with HSE06 and twice with dielectric-dependent PBE0, 6 runs (103 atoms): 331 to 553 s each on 16 vCPUs (AMD EPYC, Intel Xeon).", "melt and quench of the insulator on the channel with PET-MAD, 10 runs (214 atoms): 528 to 1,082 s each on 16 vCPUs (AMD EPYC, Intel Xeon).", "r²SCAN relaxation of the stack in our DFT code, 10 runs (214 atoms): 134 to 259 s each on 16 vCPUs (AMD EPYC, Intel Xeon)."]}